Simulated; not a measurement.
{"formula": "Na3Mg2H7", "space_group": "I4/mmm", "property": "effective masses", "method": {"name": "r²SCAN without spin–orbit coupling or phonons, as the bare bands' conductivity masses, averaged over each edge's carriers at 300 K", "program": "The DFT code and BoltzTraP2 26.3.1", "known_error": "In our tests against HSE06 with spin–orbit coupling, r²SCAN's mean masses were 8% off for the electrons of 12 semiconductors and 13% off for the holes of nine, which were mostly too light."}, "notes": ["A carrier's mass is the harmonic mean over directions.", "The distance to the next band is the least at one k-point, among the states within 0.1 eV of the edge.", "Coordinates of k are in the reciprocal axes of the conventional cell.", "The remaining notes are on the crystal's structure and ground state.", "The gap in r²SCAN is typically 20 to 30% too narrow, by our tests."], "structure": {"cell": {"a": 3.801, "c": 19.632}, "sites": [["Na", "2a", 0, 0, 0], ["Na", "4e", 0, 0, 0.1874], ["Mg", "4e", 0, 0, 0.4013], ["H", "2b", 0, 0, 0.5], ["H", "4e", 0, 0, 0.3016], ["H", "8g", 0, 0.5, 0.0972]], "relaxed_in": "r²SCAN", "starting_structure": "a calculated one, made by putting other elements into a structure from the Materials Project or the Crystallography Open Database and relaxing it with the learned potential PET-OMat"}, "values": {"electron_mass_mₑ": 0.6, "electron_masses_by_direction_mₑ": {"in the ab plane": 0.4, "along c": 39}, "electron_density_of_states_mass_mₑ": 1.3, "effective_density_of_conduction_states_at_300_K_per_cm3": 3.7e+19, "conduction_bottom_at": "zone-boundary point k = (0.5, 0.5, 0.5)", "distance_to_the_next_conduction_band_eV": 0.45, "hole_mass_mₑ": 1.1, "hole_masses_by_direction_mₑ": {"in the ab plane": 1.0, "along c": 1.1}, "hole_density_of_states_mass_mₑ": 4.0, "effective_density_of_valence_states_at_300_K_per_cm3": 2e+20, "valence_top_at": "zone-boundary point k = (0, 0, 1)", "distance_to_the_next_valence_band_eV": 0.01}, "ground_state": {"method": "r²SCAN", "program": "dft", "energy_above_hull_meV_per_atom": 16, "magnetic_order": "none"}, "run_times": {"this_property": ["r²SCAN single point with band energies, 2 runs (12 atoms, 72 k-points): 7 s (bands at 46 k-points) and 8 s (bands at 60 k-points) on 4 vCPUs (Intel Xeon).", "r²SCAN single point with band energies, 4 runs (12 atoms, 72 k-points): from 4 s (bands at 273 k-points) to 5 s (bands at 320 k-points) on 16 vCPUs (Intel Xeon), summing to 18 s.", "BoltzTraP2, band interpolation and Boltzmann transport (12 atoms, 4 bands, 589 irreducible k-points): 26 s on 4 vCPUs (Intel Xeon).", "Together these used 7.5 vCPU-minutes."]}}